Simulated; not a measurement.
{"formula": "LaMgAu2Al2", "space_group": "P-3m1", "property": "Bader charges", "method": {"name": "r²SCAN, with Bader's analysis of the density", "program": "our DFT code", "known_error": "In our tests on over 100 crystals, our DFT code's and VASP's mean charges of an element differed by 0.01 e in the median, and by about 0.3 e at most, in perchlorates, where our DFT code's match a calculation with all the electrons."}, "notes": ["A Bader charge is not an oxidation state: in a salt it's usually smaller, and in an alloy it also counts how the atoms share the space.", "Our own script averages the atoms' charges, and gives any maximum of the density on a bond between two like atoms of a non-metal or metalloid to those atoms.", "Electrons between the atoms, as in an electride, count as an atom's unless the density has a maximum there.", "The values leave out spin–orbit coupling."], "values": {"mean_charges_e": {"La": 1.59, "Mg": 1.6, "Au": -2.78, "Al": 1.19}, "mean_basin_volumes_Å3": {"La": 23.6, "Mg": 5.9, "Au": 35.7, "Al": 12.5}}, "structure": {"cell": {"a": 4.461, "c": 7.303}, "sites": [["La", "1a", 0, 0, 0], ["Mg", "1b", 0, 0, 0.5], ["Au", "2d", "1/3", "2/3", 0.3], ["Al", "2d", "1/3", "2/3", 0.6912]], "relaxed_in": "r²SCAN", "starting_structure": "a calculated one from the Alexandria database"}, "ground_state": {"method": "r²SCAN", "program": "our DFT code", "energy_above_hull_meV_per_atom": 31, "magnetic_order": "none"}, "run_times": {"this_property": ["Our DFT code, r²SCAN single point with Bader charges (6 atoms, 847 k-points): 15 s on 4 vCPUs (AMD EPYC)."]}}